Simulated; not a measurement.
{"formula": "Li5Cr2V3O10", "space_group": "P-1", "property": "orbital make-up of the electronic states", "method": {"name": "r²SCAN+U (U = 1 eV on Cr and 1 eV on V), with Löwdin's projections of the states", "program": "our DFT code", "known_error": "In our tests on eleven compounds of Cr to Ni, VASP's U, which acts on other orbitals than our DFT code's, gave the d states 1 to 9 points more of the valence edge, in one made the lowest empty state another band's, and moved the d states' centre up by up to 0.4 eV and the anion's p down by up to 0.6 in the five where those were compared, while another choice of orbitals often changes a share by 10 to 60% of itself."}, "notes": ["Our DFT code projects the states on free atoms' orbitals, made orthogonal by Löwdin's method, and our own script averages over energy, so counts and shares are approximate.", "A shell's centre is the mean energy of the middle 80% of its filled states, over all its element's atoms, and its marks are the means around their 10% and 90% points. Its count includes its share of the bonds, so a formally empty shell has one too.", "What a shell has below the lowest energy that is counted, as in the 2s bands of N, O and F, is left out, so its count can be short.", "Energies are from the valence-band top, and states are counted down to −12 eV. A shell may have gaps between its marks, so its centre is a mean and needn't be a level. Weight in a distant band can pull a mark far out, and the centre too.", "The U lowers the filled states of the shell that it acts on and raises the empty ones, so these figures depend on its size.", "The shares of the highest filled and the lowest empty state are means over any states that are degenerate with them. Those within 0.3 eV can differ, since a flatter band nearby can outweigh that state.", "The rest of the states lies in shells that aren't named, such as most elements' outer s, or in no orbital, as between the atoms. Most metals' empty p shells aren't projected on, so their neighbours' counts and shares take in part of that weight.", "The remaining notes are on the crystal's structure and ground state.", "In our tests on oxides, the gap in r²SCAN with a U missed measured ones by 0.5 eV on average, and was about as often too wide as too narrow.", "r²SCAN+U can choose the wrong magnetic order, or give one to a crystal that really has none."], "caution": "The crystal's structure or ground state is in some doubt; see the notes after the results.", "values": {"filled_shells": {"Cr 3d": {"electrons_per_atom": 4.1, "centre_eV": -2.88, "lower_mark_eV": -5.8, "upper_mark_eV": -0.9}, "V 3d": {"electrons_per_atom": 3.2, "centre_eV": -2.56, "lower_mark_eV": -6.1, "upper_mark_eV": -0.1}, "O 2p": {"electrons_per_atom": 5.1, "centre_eV": -4.23, "lower_mark_eV": -6.1, "upper_mark_eV": -2.2}}, "shares_within_0.3_eV_of_the_valence_band_top_percent": {"V 3d": 73, "O 2p": 22, "Cr 3d": 2, "the rest": 2}, "shares_within_0.3_eV_of_the_conduction_band_bottom_percent": {"V 3d": 83, "O 2p": 13, "Cr 3d": 2, "the rest": 2}, "shares_of_the_highest_filled_state_percent": {"V 3d": 71, "O 2p": 25, "Cr 3d": 3, "the rest": 1}, "shares_of_the_lowest_empty_state_percent": {"V 3d": 83, "O 2p": 13, "Cr 3d": 2, "the rest": 2}}, "structure": {"cell": {"a": 5.064, "b": 5.053, "c": 7.731, "alpha": 71.2, "beta": 71.16, "gamma": 80.18}, "sites": [["Li", "1a", 0, 0, 0], ["Li", "2i", 0.4847, 0.8804, 0.7293], ["Li", "2i", 0.4997, 0.2848, 0.9178], ["Cr", "2i", 0.0059, 0.4029, 0.19], ["V", "1h", 0.5, 0.5, 0.5], ["V", "2i", 0.0038, 0.8107, 0.39], ["O", "2i", 0.2314, 0.0507, 0.1635], ["O", "2i", 0.2307, 0.636, 0.9537], ["O", "2i", 0.2383, 0.8287, 0.556], ["O", "2i", 0.2359, 0.4442, 0.357], ["O", "2i", 0.2477, 0.2639, 0.7337]], "relaxed_in": "r²SCAN+U (U = 1 eV on Cr and 1 eV on V)", "starting_structure": "a calculated one from the Materials Project"}, "ground_state": {"method": "r²SCAN+U", "program": "our DFT code", "energy_above_hull_meV_per_atom": 33, "magnetic_order": "antiferromagnetic"}, "notes_on_the_results": {"notes": ["The remaining notes are on the crystal's structure and ground state.", "The electrons with a U may settle in several states, and this is the lowest that a search found in this cell."]}, "run_times": {"this_property": ["Our DFT code, r²SCAN+U single point with density of states (40 atoms, 72 k-points, 576-point k-mesh for the density of states, spin-polarised): 9.3 min on 16 vCPUs (Intel Xeon)."]}}